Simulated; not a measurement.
{"formula": "TiCrGaC", "space_group": "P-3m1", "property": "electric field gradients and quadrupole couplings", "method": {"name": "r²SCAN", "program": "dft", "known_error": "In our tests on 74 crystals, none a known magnet or with a U, 83 quadrupole couplings lay typically 10% from the measured ones, but small ones can be far off, and in four salts with nearly degenerate d orbitals Fe's Mössbauer splittings were mostly 1.6 to 3 times too large."}, "notes": ["The gradients are for atoms at rest. Vzz is the tensor's principal value of largest size. A coupling is the size of eQVzz/h, for the isotope's tabulated quadrupole moment Q (Stone, IAEA, INDC(NDS)-0833, 2021). A site's number counts its element's sites in the structure's order.", "The gradients are those of the magnetic state, whose order, uneven filling of the orbitals or slight distortion can give a site a gradient or an asymmetry that the structure's symmetry forbids. Where it makes a site's atoms differ, the largest is given. An NQR line leaves out the hyperfine field of that order, which would split it.", "The remaining notes are on the crystal's structure and ground state.", "r²SCAN puts the magnetic metals Cr, Fe and Co too low in energy beside many of their compounds, so one that has been made can seem unstable, most of all where that element is among its competing phases.", "r²SCAN can give a metal moments that are too large, or that the real one lacks, and can choose the wrong order."], "caution": "Some of these results are doubtful; see the notes after them.", "values": {"sites": {"Ti": {"Vzz_1e21_V_per_m2": 2.2, "asymmetry": 0.0, "isotope": "49Ti", "quadrupole_coupling_size_MHz": 13.1, "highest_NQR_line_MHz": 2.81}, "Cr": {"Vzz_1e21_V_per_m2": 1.3, "asymmetry": 0.0, "isotope": "53Cr", "quadrupole_coupling_size_MHz": 4.72, "highest_NQR_line_MHz": 2.36}, "Ga": {"Vzz_1e21_V_per_m2": -15.0, "asymmetry": 0.0, "Vzz_axis": "along c", "isotope": "69Ga", "quadrupole_coupling_size_MHz": 62.1, "highest_NQR_line_MHz": 31.0}, "C1": {"Vzz_1e21_V_per_m2": 0.27, "asymmetry": 0.0}, "C2": {"Vzz_1e21_V_per_m2": 0.13, "asymmetry": 0.0}}}, "structure": {"cell": {"a": 3.035, "c": 12.914}, "sites": [["Ti", "2d", "1/3", "2/3", 0.0892], ["Cr", "2d", "1/3", "2/3", 0.4221], ["Ga", "2d", "1/3", "2/3", 0.7407], ["C", "1a", 0, 0, 0], ["C", "1b", 0, 0, 0.5]], "relaxed_in": "r²SCAN", "starting_structure": "a calculated one from the Open Quantum Materials Database"}, "ground_state": {"method": "r²SCAN", "program": "dft", "energy_above_hull_meV_per_atom": 91, "magnetic_order": "antiferromagnetic"}, "notes_on_the_results": {"notes": ["By Löwdin's projections, Ga's p orbital along the axis of Vzz holds 1.04 electrons, and the two across it 0.65 each on average. These counts move charge from anions to cations, so they compare only between sites with like neighbours, and to about 0.03 electron. In our tests such counts followed large changes of a gradient, but not always those of about 10%.", "At Ti, Cr, C1 and C2, a coarser mesh of k-points may change the gradient by up to a quarter, or by 0.04 × 10²¹ V/m² where it is small."]}, "run_times": {"this_property": ["r²SCAN single point with electric field gradients, 2 runs (16 atoms, spin-polarised): 18 s (512 k-points) and 39 s (882 k-points) on 16 vCPUs (AMD EPYC).", "r²SCAN single point (16 atoms, 578 k-points, spin-polarised): 28 s on 16 vCPUs (AMD EPYC).", "Together these used 23 vCPU-minutes."]}}